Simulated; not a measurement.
{"formula": "NbCrAlC", "space_group": "P6_3/mmc", "property": "random alloy", "of": {"alloy": "(Nb1-xCrx)2AlC", "x": 0.5}, "method": {"name": "r²SCAN on a special quasirandom cell of 64 atoms, at 0 K and without the entropy of mixing", "program": "The DFT code, and icet 4.0 for the arrangement", "known_error": "We have no test on such alloys, and in our tests on eight alloys of two metals, the mixing energy missed the measured or fitted one by 17 meV per atom on average, and by 48 in Cu–Au."}, "notes": ["In our tests on metals, r²SCAN made strong magnets' moments 14% too large on average, and gave moments to many that have no magnetic order, which can also shift a mixing energy.", "The distances are means over each shared site's 3 nearest atoms.", "The formation energy is relative to bcc Nb, antiferromagnetic bcc Cr, fcc Al and graphite.", "r²SCAN puts the magnetic metals Cr, Fe and Co too low in energy beside many of their compounds, so one that has been made can seem unstable, most of all where that element is among its competing phases. In our tests, the formation energies of CoSb, Co₂P, Zr₂Co, HfCo₂, FeGe, FeSi and Cr₃Si lay about 0.1 to 0.2 eV per atom above measured ones, but those of Pt's alloys with Cr or Fe (CrPt₃, FePt, FePt₃ and Fe₃Pt) lay about as far below."], "caution": "Some of these results are doubtful; see the notes after them.", "values": {"mixing_energy_meV_per_atom": 65.6, "interaction_parameter_eV_per_shared_site": 0.525, "formation_energy_eV_per_atom": -0.298, "net_spin_moment_μB_per_atom": null, "mean_sizes_of_spin_moments_in_atomic_spheres_μB": {"Cr": 1.71, "C": 0.05}, "density_g_per_cm3": 5.79, "volume_Å3_per_atom": 13.18, "volume_above_vegards_law_percent": 2.7, "mean_nearest_neighbour_distances_Å": {"Nb–C": 2.15, "Cr–C": 2.05}}, "structure": {"cell": {"a": 3.006, "c": 13.476}, "sites": [[{"Nb": 0.5, "Cr": 0.5}, "4f", "1/3", "2/3", 0.5872], ["Al", "2c", "1/3", "2/3", 0.25], ["C", "2a", 0, 0, 0]], "relaxed_in": "r²SCAN", "starting_structure": "one between the relaxed Nb2AlC and Cr2AlC, both begun in the structure of Nb2AlC, which is a calculated one from the Materials Project"}, "ground_state": {"method": "r²SCAN", "program": "dft", "energy_above_hull_meV_per_atom": 139}, "notes_on_the_results": {"notes": ["Those differ slightly, which adds to the error of any difference between the runs, and can by itself fail a check.", "Among measured and predicted phases the hull is of CrAl (Pm-3m), Nb6C5 (P3_112) and C, and lies 73 meV per atom below the end members in this structure, from which the mixing energy is taken.", "The mixing energy takes the end members on their usual meshes, and would be 66.2 meV per atom with them on the cell's own k-points. In our tests on small cells of metals, the k-points left errors of up to 4 meV per atom in the mixing energy.", "The cell's spins were started in the antiferromagnetic order that was found for Cr2AlC. No other start was tried, so a lower state may exist, and a real alloy's spins may be disordered. The mixing energy is taken from each end member's own lowest state, which for Nb2AlC has no moments.", "The structure is the supercell's average, in Nb2AlC's symmetry, and the atoms lie up to 0.25 Å from its sites. A learned potential took the relaxation's first steps, and DFT finished it.", "The cell's net moment of 0.02 μB per atom doesn't count as a value, since it may depend on this one arrangement, and on how its spins were started."]}, "run_times": {"this_property": ["r²SCAN single point, 5 runs (8 atoms): from 5 s (363 k-points, light settings) to 11 s (363 k-points, spin-polarised, light settings) on 4 vCPUs, summing to 41 s.", "r²SCAN relaxation (8 atoms, 432 k-points, 4 steps): 6 s on 4 vCPUs (AMD EPYC 9R45).", "r²SCAN single point with band energies (8 atoms, 507 k-points, bands at 164 k-points): 10 s on 4 vCPUs (Intel Xeon 6975P-C).", "The learned potential PET-OMat, first guess at the structure, which DFT may not use (8 atoms): 7 s on 4 vCPUs (AMD EPYC).", "r²SCAN single point, 12 runs (8 atoms): from 5 s (432 k-points, light settings) to 39 s (1,024 k-points) on 4 vCPUs (Intel Xeon), summing to 3.1 min.", "r²SCAN single point, 10 runs (spin-polarised): from 8 s (16 atoms, 216 k-points, light settings) to 9.7 min (64 atoms, 128 k-points) on 16 vCPUs (Intel Xeon), summing to 12 min.", "r²SCAN relaxation, 7 runs (spin-polarised): from 12 s (8 atoms, 507 k-points, 7 steps) to 8.2 min (64 atoms, 60 k-points, 5 steps) on 16 vCPUs (Intel Xeon), summing to 11 min.", "r²SCAN single point (8 atoms, 432 k-points, spin-polarised, light settings): 4.5 min on 4 vCPUs (Intel Xeon).", "r²SCAN single point with band energies (16 atoms, 504 k-points, bands at 222 k-points, spin-polarised): 29 s on 16 vCPUs (Intel Xeon).", "The learned potential PET-OMat, relaxations of the shaken end members, with the choice of their supercell (64 atoms): 33 s on 4 vCPUs (AMD EPYC).", "icet and the learned potential PET-OMat, search for a special quasirandom structure, and its relaxation to start DFT from (64 atoms): 37 s on 4 vCPUs (AMD EPYC).", "Together these used 6.8 vCPU-hours.", "Its runs, timed or not, include those on its pure end members."]}}